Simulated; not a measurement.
{"material": "amorphous SiO₂/largely crystalline HfO₂ with an oxide layer of 50% Li and 50% Ta", "family": "dipole layers between amorphous silica and largely crystalline hafnia", "design": {"dopant": "Li", "codopant": "Ta", "share": 50}, "added_cations_1e14_per_cm2": {"Li": 3.63, "Ta": 3.63}, "method": "Learned potentials made this structure. NEP89 quenched the two films, and PET-MAD relaxed them, and then, with every mass set to 25 u, melted the middle of the stack at 5000 K, held it at 3200 K for 4.5 ps, cooled it to 1400 K in 9 ps and then to 100 K, and relaxed it. r²SCAN at 500 eV (PAW, Γ point, dipole correction) then relaxed it for up to 12 steps, towards 0.12 eV/Å. Atoms tagged 0 stayed where the potentials put them, and those tagged 2 moved as one body. The undoped stacks' and crystalline oxides' values were calculated beforehand in the DFT code, with the same PAW files. A threshold shift is the vacuum step of a blank, which is the same stack with a layer of HfO₂, less this stack's.", "check_against_measurements": "This method missed its check: for six elements, differences between mean shifts were 0.32 V off, where 0.25 was allowed and predicting no change gives 0.44. That supports a large change's direction, and not its size. The other quantities are unchecked. No measured shift was compared for Li.", "limits": "There is no silicon channel, gate metal or fixed charge, and the layer was put at the interface by hand. The potentials have no explicit long-range electrostatics. PET-MAD's energies favour large dipoles more than r²SCAN's do, so it probably exaggerates differences between layers. The slab's free faces can set its gap. The melt's height is fixed by an assumed volume for each oxide, which the added thickness mostly repeats.", "note": "This is one small glass. Its step scatters from glass to glass by 0.6 to 1.2 V, depending on the layer, so only the mean of many is a prediction. A state's shares are as the DFT code divides it among the atoms, and another division would give other shares.", "zero_of_the_shifts": "The blank only adds HfO₂ to HfO₂, which should shift nothing, yet its vacuum step lies 0.26 ± 0.05 V from that of the stack with no layer, for an unknown cause. So the zero of these shifts is unsure by about that much, and those from the blank were mostly more negative than the measured ones.", "threshold_shift_of_all_cells_V": {"mean": -0.584, "standard_error": 0.069, "cells": 128, "mean_from_the_stack_with_no_layer": -0.319}, "r2SCAN": {"vacuum_step_hafnia_less_silica_eV": -1.107, "slab_gap_eV": 4.201, "highest_filled_state_shares": {"O": 0.95, "Si": 0.0, "Hf": 0.02, "Ta": 0.02, "Li": 0.01}, "lowest_empty_state_shares": {"O": 0.36, "Si": 0.01, "Hf": 0.1, "Ta": 0.53, "Li": 0.0}, "threshold_shift_V": -0.715, "largest_force_left_eV_per_angstrom": 0.384, "dopants": {"Li": {"effective_coordination_number": 3.22, "oxygen_bond_angstrom": 1.978, "share_of_its_oxygens_on_Si": 0.42, "share_of_its_oxygens_on_Hf": 0.58}, "Ta": {"effective_coordination_number": 5.53, "oxygen_bond_angstrom": 1.971, "share_of_its_oxygens_on_Si": 0.41, "share_of_its_oxygens_on_Hf": 0.5}}, "Si_O_Si_bridges": 41, "oxygens_on_one_Si": 14, "O_O_bonds": 0}, "structure_from_the_learned_potentials": {"cell_angstrom": [10.5, 10.5, 28.0], "elements": "O O Si O O O O O O Si Si Si Si O O Si O Si O O O Si Si O O Si O O Si O O O O Si O Si Si O O Si O O O O O O O O Si O O O Si O O O O Si Si Si Si O Si Si O O O O O Si O O Hf O O Hf O Hf Hf O O O Hf Hf O O Hf O Hf O Hf O O O Hf O Hf O O O O O Hf O O O O O O O O O O O O O O O O Hf O O Hf Hf O O O Hf O O Hf Hf O O O Hf O O Hf Hf O Hf Hf Hf O O O O Ta O Ta Ta O Li Ta Li Li O O O O O O Li", "tags": "11001001010010001110111011101010100111100110100101100101011000010011101021212121212121112222221211111221222211121111211111121122221122221221212211111111111111111111", "positions_angstrom": [[1.677, 3.821, 12.331], [4.275, 8.507, 9.642], [0.344, 5.976, 5.95], [9.718, 9.804, 5.139], [3.752, 3.996, 10.243], [4.152, 6.838, 7.637], [7.251, 0.693, 5.023], [9.93, 4.241, 10.905], [0.529, 8.757, 7.258], [8.668, 3.582, 15.165], [0.458, 9.596, 8.63], [3.5, 6.407, 6.21], [6.992, 4.327, 12.864], [6.832, 5.11, 6.5], [0.654, 3.058, 7.682], [5.507, 4.121, 6.369], [6.896, 10.425, 9.456], [9.291, 8.554, 10.887], [8.211, 5.438, 9.041], [6.113, 8.684, 7.643], [2.958, 2.186, 8.361], [4.233, 2.958, 9.064], [8.85, 5.448, 10.577], [4.323, 5.068, 5.754], [7.722, 8.816, 11.295], [2.959, 8.942, 10.5], [5.698, 0.101, 11.783], [5.189, 3.599, 7.877], [1.372, 2.026, 8.646], [5.562, 2.706, 5.497], [8.108, 3.372, 13.622], [8.28, 10.356, 7.227], [5.682, 3.682, 12.202], [6.818, 10.139, 7.91], [4.544, 0.043, 5.107], [4.443, 1.008, 11.272], [5.568, 8.534, 15.406], [9.796, 2.488, 15.638], [9.52, 6.938, 10.884], [5.759, 1.071, 5.66], [3.595, 9.379, 7.258], [7.712, 5.248, 11.728], [4.949, 1.77, 9.932], [9.48, 6.137, 6.88], [3.709, 1.933, 12.362], [8.721, 3.647, 7.231], [3.735, 7.748, 5.248], [9.601, 9.156, 9.408], [0.486, 8.895, 5.624], [1.115, 2.358, 10.187], [6.425, 5.212, 14.112], [1.92, 6.02, 6.428], [4.563, 8.34, 8.062], [10.458, 1.823, 12.369], [1.916, 9.595, 5.179], [8.202, 0.888, 11.482], [0.292, 7.362, 5.054], [7.088, 10.301, 11.03], [9.471, 0.527, 12.422], [8.717, 0.44, 5.755], [3.476, 9.358, 5.629], [0.119, 4.393, 5.472], [10.071, 3.192, 6.466], [0.501, 3.12, 11.469], [9.642, 1.796, 5.754], [0.574, 0.648, 8.254], [1.662, 9.024, 9.556], [2.73, 8.044, 11.803], [10.131, 9.592, 11.881], [8.234, 5.179, 7.368], [2.105, 9.213, 14.135], [5.866, 0.78, 7.256], [6.653, 6.036, 21.45], [10.176, 10.347, 16.267], [4.904, 7.15, 21.159], [6.801, 7.127, 17.699], [6.652, 4.663, 22.922], [4.905, 4.463, 18.878], [1.406, 3.372, 22.55], [6.646, 5.8, 19.348], [3.155, 4.663, 22.921], [6.616, 0.608, 19.268], [8.405, 8.623, 22.546], [4.912, 4.944, 15.427], [1.407, 9.878, 20.963], [6.642, 9.754, 15.215], [8.457, 4.631, 18.86], [9.697, 3.147, 18.351], [3.153, 6.036, 21.448], [3.154, 9.913, 22.922], [10.154, 0.79, 21.446], [10.154, 4.666, 22.923], [3.154, 2.222, 22.977], [6.654, 7.472, 22.975], [1.253, 9.47, 18.781], [1.406, 4.627, 20.966], [0.077, 6.593, 15.904], [10.226, 5.532, 19.39], [5.003, 5.88, 17.433], [9.411, 5.056, 15.199], [4.813, 8.571, 16.919], [8.402, 4.628, 20.967], [8.405, 3.372, 22.55], [1.368, 8.126, 16.976], [10.154, 2.224, 22.974], [3.153, 7.472, 22.972], [4.904, 1.901, 21.16], [10.154, 7.475, 22.974], [10.221, 0.629, 19.099], [4.724, 3.318, 17.05], [4.624, 8.413, 14.113], [8.403, 9.877, 20.962], [6.562, 8.568, 19.108], [3.19, 3.292, 19.167], [10.037, 8.612, 19.06], [3.273, 0.582, 19.348], [8.404, 7.152, 21.158], [3.063, 5.796, 19.182], [1.687, 0.468, 17.321], [6.573, 1.958, 17.5], [4.909, 0.748, 17.33], [6.675, 3.333, 18.909], [3.198, 1.853, 17.78], [6.654, 0.787, 21.449], [8.451, 6.043, 17.448], [8.081, 8.717, 17.174], [10.154, 9.916, 22.916], [1.405, 8.622, 22.546], [4.904, 9.874, 20.965], [1.406, 1.904, 21.159], [8.407, 9.805, 18.84], [1.363, 4.439, 18.791], [4.905, 4.625, 20.964], [6.655, 2.222, 22.976], [6.655, 9.913, 22.921], [4.905, 8.62, 22.548], [9.275, 7.96, 14.986], [8.404, 1.903, 21.158], [3.154, 0.787, 21.45], [3.07, 7.032, 17.44], [1.404, 7.152, 21.157], [4.896, 9.748, 18.805], [10.153, 6.038, 21.45], [4.905, 3.371, 22.548], [1.464, 5.595, 17.136], [6.44, 7.17, 15.653], [3.751, 3.849, 14.333], [3.199, 10.461, 11.027], [10.371, 1.608, 17.261], [3.147, 8.53, 18.871], [2.884, 7.608, 13.686], [3.75, 4.003, 12.227], [8.267, 0.864, 17.277], [2.403, 0.289, 12.905], [8.602, 9.632, 15.477], [1.404, 9.678, 15.779], [7.853, 6.44, 14.667], [7.396, 3.384, 16.195], [1.272, 6.578, 14.359], [3.552, 5.791, 12.705], [8.948, 0.18, 13.909], [3.577, 6.49, 15.444], [1.434, 2.873, 17.371], [1.874, 4.725, 14.056]]}, "structure_after_r2SCAN": {"cell_angstrom": [10.5, 10.5, 28.0], "elements": "O O Si O O O O O O Si Si Si Si O O Si O Si O O O Si Si O O Si O O Si O O O O Si O Si Si O O Si O O O O O O O O Si O O O Si O O O O Si Si Si Si O Si Si O O O O O Si O O Hf O O Hf O Hf Hf O O O Hf Hf O O Hf O Hf O Hf O O O Hf O Hf O O O O O Hf O O O O O O O O O O O O O O O O Hf O O Hf Hf O O O Hf O O Hf Hf O O O Hf O O Hf Hf O Hf Hf Hf O O O O Ta O Ta Ta O Li Ta Li Li O O O O O O Li", "tags": "11001001010010001110111011101010100111100110100101100101011000010011101021212121212121112222221211111221222211121111211111121122221122221221212211111111111111111111", "positions_angstrom": [[1.688, 4.056, 12.178], [4.314, 8.532, 9.634], [0.344, 5.976, 5.95], [9.718, 9.804, 5.139], [3.753, 4.014, 10.203], [4.152, 6.838, 7.637], [7.251, 0.693, 5.023], [9.95, 4.356, 10.764], [0.529, 8.757, 7.258], [8.837, 3.809, 14.934], [0.458, 9.596, 8.63], [3.5, 6.407, 6.21], [6.983, 4.363, 12.769], [6.832, 5.11, 6.5], [0.654, 3.058, 7.682], [5.507, 4.121, 6.369], [6.833, 10.386, 9.458], [9.314, 8.652, 10.893], [8.187, 5.514, 9.005], [6.113, 8.684, 7.643], [2.987, 2.166, 8.288], [4.224, 2.959, 9.042], [8.839, 5.544, 10.519], [4.323, 5.068, 5.754], [7.784, 8.981, 11.388], [2.992, 8.955, 10.463], [5.812, 0.303, 11.834], [5.189, 3.599, 7.877], [1.408, 2.017, 8.594], [5.562, 2.706, 5.497], [8.129, 3.441, 13.496], [8.28, 10.356, 7.227], [5.672, 3.638, 12.198], [6.818, 10.139, 7.91], [4.544, 0.043, 5.107], [4.476, 1.055, 11.29], [5.586, 8.882, 15.027], [9.979, 2.693, 15.26], [9.486, 7.026, 10.904], [5.759, 1.071, 5.66], [3.595, 9.379, 7.258], [7.675, 5.287, 11.622], [4.923, 1.766, 9.906], [9.48, 6.137, 6.88], [3.658, 2.005, 12.306], [8.721, 3.647, 7.231], [3.735, 7.748, 5.248], [9.589, 9.158, 9.376], [0.486, 8.895, 5.624], [1.212, 2.454, 10.116], [6.482, 5.274, 14.019], [1.92, 6.02, 6.428], [4.563, 8.34, 8.062], [10.545, 2.003, 12.236], [1.916, 9.595, 5.179], [8.316, 1.048, 11.201], [0.292, 7.362, 5.054], [7.143, 10.44, 11.008], [9.549, 0.725, 12.203], [8.717, 0.44, 5.755], [3.476, 9.358, 5.629], [0.119, 4.393, 5.472], [10.071, 3.192, 6.466], [0.552, 3.285, 11.319], [9.642, 1.796, 5.754], [0.574, 0.648, 8.254], [1.695, 9.105, 9.536], [2.7, 7.884, 11.616], [10.215, 9.758, 11.76], [8.234, 5.179, 7.368], [1.993, 9.464, 13.818], [5.866, 0.78, 7.256], [6.712, 6.38, 21.016], [10.207, 10.547, 15.984], [4.963, 7.493, 20.725], [6.824, 7.434, 17.257], [6.71, 5.007, 22.488], [4.972, 4.774, 18.451], [1.464, 3.716, 22.116], [6.731, 6.118, 18.87], [3.214, 5.007, 22.487], [6.671, 0.927, 18.864], [8.463, 8.966, 22.112], [4.705, 5.259, 14.972], [1.466, 10.222, 20.529], [6.673, 10.091, 14.882], [8.521, 4.91, 18.356], [9.948, 3.487, 18.036], [3.212, 6.38, 21.013], [3.212, 10.257, 22.488], [10.213, 1.133, 21.012], [10.213, 5.01, 22.488], [3.213, 2.566, 22.542], [6.713, 7.816, 22.541], [1.302, 9.788, 18.398], [1.464, 4.971, 20.532], [0.003, 6.874, 15.692], [10.249, 5.864, 18.954], [5.024, 6.168, 16.977], [9.603, 5.245, 14.804], [4.891, 8.857, 16.571], [8.461, 4.971, 20.533], [8.463, 3.716, 22.115], [1.375, 8.405, 16.666], [10.213, 2.568, 22.54], [3.212, 7.816, 22.538], [4.963, 2.245, 20.725], [10.213, 7.819, 22.54], [10.312, 0.947, 18.726], [4.882, 3.605, 16.648], [4.532, 8.784, 13.827], [8.461, 10.221, 20.528], [6.602, 8.873, 18.692], [3.256, 3.619, 18.703], [10.087, 8.937, 18.702], [3.329, 0.933, 18.909], [8.462, 7.496, 20.724], [3.154, 6.118, 18.813], [1.771, 0.753, 16.89], [6.656, 2.26, 17.182], [4.999, 1.038, 16.917], [6.726, 3.625, 18.601], [3.301, 2.18, 17.318], [6.712, 1.13, 21.015], [8.574, 6.4, 16.963], [8.144, 8.976, 16.822], [10.212, 10.259, 22.481], [1.464, 8.966, 22.112], [4.962, 10.218, 20.531], [1.464, 2.248, 20.725], [8.464, 10.104, 18.45], [1.338, 4.665, 18.392], [4.964, 4.969, 20.53], [6.714, 2.566, 22.541], [6.713, 10.257, 22.487], [4.963, 8.964, 22.114], [9.277, 8.206, 14.607], [8.462, 2.247, 20.724], [3.212, 1.13, 21.016], [3.086, 7.339, 17.15], [1.462, 7.496, 20.723], [4.946, 10.07, 18.392], [10.212, 6.382, 21.016], [4.964, 3.715, 22.114], [1.487, 5.872, 16.797], [6.472, 7.523, 15.196], [3.497, 3.871, 14.254], [3.294, 10.415, 11.111], [10.504, 1.852, 16.897], [3.195, 8.872, 18.508], [2.79, 7.859, 13.525], [3.737, 4.064, 12.198], [8.362, 1.179, 16.949], [2.317, 0.555, 12.75], [8.625, 9.869, 15.148], [1.405, 9.928, 15.485], [7.829, 6.699, 14.232], [7.782, 3.757, 16.184], [1.213, 6.799, 14.109], [3.953, 5.825, 12.817], [8.942, 0.489, 13.655], [3.488, 6.862, 15.173], [1.548, 3.156, 16.903], [1.525, 4.743, 14.019]]}, "run_times": ["melt and quench of 2 cells with the learned potential PET-MAD, 64 runs (164 atoms): 1,994 to 6,087 s each on 4 vCPUs (AMD EPYC, Intel Xeon).", "r²SCAN relaxation, 128 runs (164 atoms): 133 to 857 s each on 16 vCPUs (AMD EPYC, Intel Xeon).", "HSE06 single point, 4 runs (164 atoms): 592 to 781 s each on 16 vCPUs (AMD EPYC, Intel Xeon)."]}